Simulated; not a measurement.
{"formula": "Pr2OSe2", "space_group": "P2_1/c", "property": "orbital make-up of the electronic states", "method": {"name": "r²SCAN, with Löwdin's projections of the states", "program": "our DFT code", "known_error": "In our tests on 61 crystals, our DFT code and VASP agreed within 0.05 eV on a centre and 1 point on a share nine times in ten, but another choice of orbitals often changes a share by 10 to 60% of itself, and typically moves a centre by 0.1 eV, or by 0.3 for an early metal's d and 0.7 for a metal's p."}, "notes": ["Our DFT code projects the states on free atoms' orbitals, made orthogonal by Löwdin's method, and our own script averages over energy, so counts and shares are approximate.", "A shell's centre is the mean energy of the middle 80% of its filled states, over all its element's atoms, and its marks are the means around their 10% and 90% points. Its count includes its share of the bonds, so a formally empty shell has one too.", "What a shell has below the lowest energy that is counted, as in the 2s bands of N, O and F, is left out, so its count can be short.", "Energies are from the valence-band top, and states are counted down to −12 eV. A shell may have gaps between its marks, so its centre is a mean and needn't be a level. Weight in a distant band can pull a mark far out, and the centre too.", "The shares of the highest filled and the lowest empty state are means over any states that are degenerate with them. Those within 0.3 eV can differ, since a flatter band nearby can outweigh that state.", "The rest of the states lies in shells that aren't named, such as most elements' outer s, or in no orbital, as between the atoms. Most metals' empty p shells aren't projected on, so their neighbours' counts and shares take in part of that weight.", "The d shell of Pr is wide enough to take in part of the neighbours' states, so its weight in the filled states can be too high.", "These states are calculated without spin–orbit coupling, which would split Se 4p.", "The remaining notes are on the crystal's structure and ground state.", "Pr is calculated as trivalent, with its 4f electrons held in the core, so their moment and levels are left out. Its PAW file is pslibrary's, regenerated with an added f projector that was set by agreement with VASP.", "Pr's filled 4f level can really lie above the anions' bands, and narrow the gap greatly.", "The gap in r²SCAN is usually too narrow, unless a real 4f level lies inside it."], "caution": "The crystal's structure or ground state is in some doubt; see the notes after the results.", "structure": {"cell": {"a": 8.928, "b": 7.396, "c": 7.4, "beta": 99.73}, "sites": [["Pr", "4e", 0.0752, 0.1467, 0.3259], ["Pr", "4e", 0.3574, 0.5526, 0.2465], ["O", "4e", 0.1142, 0.0852, 0.6495], ["Se", "4e", 0.1793, 0.6305, 0.5685], ["Se", "4e", 0.4222, 0.2223, 0.471]], "relaxed_in": "r²SCAN", "starting_structure": "a measured one from the Crystallography Open Database"}, "values": {"filled_shells": {"Pr 5d": {"electrons_per_atom": 1.6, "centre_eV": -2.59, "lower_mark_eV": -7.8, "upper_mark_eV": -0.9}, "O 2p": {"electrons_per_atom": 4.9, "centre_eV": -2.87, "lower_mark_eV": -3.7, "upper_mark_eV": -1.5}, "Se 4p": {"electrons_per_atom": 4.7, "centre_eV": -1.61, "lower_mark_eV": -3.0, "upper_mark_eV": -0.4}}, "shares_within_0.3_eV_of_the_valence_band_top_percent": {"Se 4p": 85, "Pr 5d": 8, "O 2p": 4, "the rest": 3}, "shares_within_0.3_eV_of_the_conduction_band_bottom_percent": {"Pr 5d": 85, "Se 4p": 6, "O 2p": 2, "the rest": 7}, "shares_of_the_highest_filled_state_percent": {"Se 4p": 85, "Pr 5d": 8, "O 2p": 5, "the rest": 2}, "shares_of_the_lowest_empty_state_percent": {"Pr 5d": 88, "Se 4p": 5, "O 2p": 2, "the rest": 5}}, "ground_state": {"method": "r²SCAN", "program": "our DFT code", "energy_above_hull_meV_per_atom": 5, "magnetic_order_without_4f_moments": "none"}, "notes_on_the_results": {"notes": ["The remaining notes are on the crystal's structure and ground state.", "Learned potentials relaxed some other structures of this formula and put them higher, and DFT didn't calculate them, so one may still be lower."]}, "run_times": {"this_property": ["Our DFT code, r²SCAN single point with density of states (20 atoms, 48 k-points, 448-point k-mesh for the density of states): 78 s on 16 vCPUs (AMD EPYC)."]}}